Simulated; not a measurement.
{"formula": "HfTiO4", "space_group": "P2/c", "property": "point defect", "of": {"defect": "Hf vacancy"}, "method": {"name": "r²SCAN supercell at one k-point, searched from several starting structures in PBEsol, corrected for its size, and set against HSE06's band edges", "program": "VASP 6.6.1, with our DFT code for the band edges and the permittivity, our DFT code for the search for higher spins, and pydefect 0.10.1 for the correction", "known_error": "This sort of defect wasn't checked systematically, but donors' levels deeper than 0.1 eV were 0.4 eV from measured ones on average, and anion vacancies' 0.6 eV; formation energies were 0.5 eV off for Schottky and Frenkel pairs, nearly all in halides, and a like calculation of neutral oxygen vacancies was 0.8 eV off."}, "notes": ["Charges from +4 to −4 were calculated, in a supercell of 96 atoms whose images lie 10.3 Å apart. There, at one mean-value k-point, away from Γ, VASP relaxed 86 defect structures with PBEsol, and then, with r²SCAN, the best at each charge that the defect held. A relaxation stops, often at its first step in the second functional, once it is predicted to gain under 4 meV more in the first or 8 meV in the second, and that gain is counted. One that runs out of steps may have up to 50 meV left. The size correction (after Kumagai and Oba) uses a static permittivity of 19 to 44 by axis.", "At a charge of −2 or above, the vacancy's holes can bond the anions around it in many ways. So further starting structures brought those anions together, or moved one towards the empty site. The most promising new structures, if any, were also relaxed in r²SCAN, and count where it finds them clearly lower. A still lower one isn't ruled out.", "The remaining notes are on the crystal's structure and ground state.", "In a wide-gap oxide of Ti, V, Nb, Ta, Mo or W, the gap in r²SCAN is typically 0 to 15% below the measured edge of absorption, by our tests."], "structure": {"cell": {"a": 4.884, "b": 5.163, "c": 5.021, "beta": 97}, "sites": [["Hf", "2e", 0, 0.2369, 0.25], ["Ti", "2f", 0.5, 0.6971, 0.25], ["O", "4g", 0.2377, 0.0764, 0.5902], ["O", "4g", 0.2544, 0.4355, 0.9944]], "relaxed_in": "r²SCAN", "starting_structure": "a calculated one from the Alexandria database"}, "values": {"host_band_gap_eV": 4.83, "stable_charges": null, "transition_levels": [{"charges": "+4/+3", "above_valence_band_eV": null, "below_conduction_band_eV": null}, {"charges": "+3/+1", "above_valence_band_eV": null, "below_conduction_band_eV": null}, {"charges": "+1/0", "above_valence_band_eV": null, "below_conduction_band_eV": null}, {"charges": "0/-1", "above_valence_band_eV": null, "below_conduction_band_eV": null}, {"charges": "-1/-2", "above_valence_band_eV": null, "below_conduction_band_eV": null}, {"charges": "-2/-4", "above_valence_band_eV": null, "below_conduction_band_eV": null}], "formation_energy_with_fermi_level_at_valence_band_top_eV": {"+4": null, "+3": 3.42, "+2": 4.54, "+1": 5.52, "0": 6.9, "-1": 8.34, "-2": null, "-3": 11.71, "-4": 13.05}, "formation_energy_with_fermi_level_in_mid_gap_eV": 3.39, "growth_for_these_energies": {"favours_the_defect": "most", "chemical_potentials_from_elements_at_0_K_eV": {"Hf": -9.21}, "in_equilibrium_with": ["the phases into which the crystal would decompose, in its place", "O₂ gas at 1000 K and 1 bar", "solid HfO₂ from the Materials Project"]}, "opposite_growth": {"chemical_potentials_from_elements_at_0_K_eV": {"Hf": -3.4}, "in_equilibrium_with": ["the phases into which the crystal would decompose, in its place", "solid HfO₂ from the Materials Project", "solid TiO₂ from the Materials Project", "solid Ti₅O₉"], "adds_to_formation_energy_eV": 5.8}, "unpaired_electrons": {"+4": null, "+3": 1, "+1": 1, "0": 2, "-1": 1, "-2": 0, "-4": 0}}, "ground_state": {"method": "r²SCAN", "program": "our DFT code", "energy_above_hull_meV_per_atom": 17, "magnetic_order": "none"}, "notes_on_the_results": {"notes": ["Aligned by the mean electrostatic potential, HSE06's valence-band top lies 0.69 eV below r²SCAN's, and its conduction-band bottom 0.63 eV above r²SCAN's, whose gap is 3.51 eV with the supercell's settings. These values leave out spin–orbit coupling, which hardly changes the ground state's gap. Unless it is said below, a deep level stays put while those edges move, so its depth changes by that edge's shift.", "At a charge of −4, its 8 nearest O (at first 2.11 to 2.35 Å away) move about 0.2 Å outwards. At a charge of −1, with one unpaired electron and 85% of the atoms' spin on two O, one O atom nearby moves 1.3 Å, and then has 1 O at 1.34 Å. At a charge of 0, with two unpaired electrons and 85% of the atoms' spin on two O, one O atom nearby moves 1.0 Å towards the site, and then has 1 O at 1.24 Å, while one other O atom moves 0.7 Å towards the site. At a charge of +1, with one unpaired electron and 80% of the atoms' spin on three O, one O atom nearby moves 2.5 Å, into the empty site, and then has 2 O at 1.37 Å. At a charge of +3, with one unpaired electron and 89% of the atoms' spin on two O, one O atom nearby moves 1.4 Å towards the site, and then has 1 O at 1.25 Å, while one other O atom moves 1.3 Å, and 4 atoms have between them formed 2 O–O bonds of 1.25 to 1.32 Å.", "These energies put the crystal 17 meV per atom above its competing phases of other formulas, which is within the functional's error, so it is taken as level with them, which narrows the chemical potentials' range or fixes them.", "Where a closed shell's last filled and first empty orbitals lay close in energy and were at least partly localised, our DFT code relaxed it in r²SCAN both without spin and as a triplet. For the charge of +4, where they lay 0.20 eV apart, the triplet was then relaxed in VASP too, and there it lies 0.62 eV lower than the closed shell, and so takes its place. No state with opposed spins and no net moment was sought.", "The following capture's numbers are only for information, and aren't settled, since the energy of one of its two charges isn't. At a charge of −1 the defect can capture an electron from the conduction-band bottom, which frees 3.12 eV. The atoms then move, by 2.9 amu^½ Å in mass-weighted distance, and give 1.44 eV to phonons, so the emission peaks at 1.68 eV. Of that relaxation, 0.33 eV is the correction for the cell's size, mostly for the ions' polarisation beyond it. The motion and its forces are only those within the cell. By the forces that set off that motion, the phonons' mean energy is 72 meV, and so the Huang–Rhys factor is 20. That makes the band 0.76 eV wide at half its height in the cold, and 0.81 eV at 300 K. The two states' parabolas cross 0.49 eV up, which is the classical barrier to capture without light. Any error in HSE06's gap passes into these energies. This capture is at the level (−1/−2), 1.70 eV above the valence-band top and 3.12 eV below the conduction-band bottom. That isn't among the levels above, since the state at a charge of −2 seems to miss being stable by 0.14 eV (which isn't settled) where it comes nearest. In that state, one O atom nearby moves 1.0 Å, and then has 1 O at 1.47 Å.", "This method gives each carrier all of its band edge's move from r²SCAN to HSE06, or none of it, though a carrier may really take a part. Carriers that several atoms near the defect share are given none, which may leave the calculated state too low at a charge of +4, +3, +1, 0 and −1. So the energy at a charge of +4 turns on that, and isn't settled. That leaves the list of stable charges and the levels (+4/+3), (+3/+1), (+1/0) and (0/−1) unsettled.", "The closed shell at a charge of −2 came out unstable beside a stable open one, from whose structure it wasn't started. So a lower form or spin of it may have been missed, and its energy and levels aren't settled. With the Fermi level at the valence-band top, Ti on Hf's site and a distant vacancy of Ti together seem to cost less, so there this vacancy may turn into such a pair.", "These numbers aren't settled, and are only for information. The charges that came out stable are +4, +3, +1, 0, −1 and −4.", "O₂ is taken as no richer than at 1000 K and 1 bar, and all else is at 0 K. With the Fermi level less than 1.57 eV below the conduction-band bottom its energy is below zero, so it would form until it had pushed the Fermi level back.", "The size correction reaches 1.9 eV, so the energy at a charge of −4 is less sure. By this method, the last hole at a charge of +4 is bound hardly more deeply, if at all, than one that traps itself in the perfect crystal, which gains 0.46 eV with its self-interaction avoided. So it may belong or pass to the host, and that charge may not be stable. The charge 0 is stable by only 0.03 eV, which is within this method's error, so it may not be stable at all. Its structure at a charge of +4 isn't described here, and may differ by bonds that are broken or made. Each charge's spin was chosen at a k-point that splits degenerate levels, and in PBEsol unless another came close there or a triplet was run as above, so a higher one may be the true one. Only the nearest neighbours are listed, so longer bonds may be left out. In such a compound of Ti, HSE06's gap may be too wide as well as too narrow, and the levels' depths err with it. The edges' error also passes into the formation energies of charged states, and of those with a shallow or localised carrier.", "Separate calculations, on this crystal or similar ones, suggest that, at a charge of +4, the vacancy may have a lower structure than this search found, in which an atom of another element has left its own site for the empty one. So the values that this is estimated to change most aren't given, and others may be off by some tenths of an eV. The other values and notes are for the structures that were found, which may persist behind a barrier that wasn't calculated."]}, "run_times": {"this_property": ["Our DFT code, r²SCAN single point (12 atoms, 90 k-points): 10 s on 4 vCPUs (AMD EPYC).", "Our DFT code, HSE06 single point with band energies (12 atoms, 40 k-points, bands at 5 k-points): 46 s on 16 vCPUs (AMD EPYC).", "Our DFT code, r²SCAN single point with band energies (12 atoms, 160 k-points, bands at 4 k-points): 12 s on 4 vCPUs (AMD EPYC).", "Our DFT code, r²SCAN DFPT Γ-point phonons, permittivity and Born charges with their ground state (12 atoms, 90 k-points, further k-points of its own for the field's response): 23 s on 16 vCPUs (AMD EPYC).", "pydefect, finite-size charge corrections, 91 runs: 2 to 4 s each on 4 vCPUs, summing to 4.0 min.", "Our DFT code, r²SCAN relaxation of a supercell's atoms, to compare its spins, 2 runs (95 atoms, 1 k-point): 3.5 min (4 steps) and 15 min (spin-polarised, 11 steps) on 4 vCPUs (Intel Xeon).", "Its runs, timed or not, include those on the perfect crystal, and any on an element, but not those behind its hull of competing phases."]}}